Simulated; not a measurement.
{"formula": "YCuS2", "space_group": "P2/m", "property": "elastic stiffness", "method": {"name": "r²SCAN, from the stresses under strains of about 1% with the atoms relaxed, at 0 K", "program": "dft", "known_error": "In our tests of r²SCAN on semiconductors and insulators without moments, the bulk modulus was typically 6% from the measured one (167 crystals), and the shear modulus 4%, mostly too high (57)."}, "notes": ["The constants are the independent ones, in Voigt's notation, with x along a and y in the plane of a and b.", "The first three moduli are a polycrystal's, as Hill's means of Reuss's and Voigt's bounds, and they give the sound speeds and the Debye temperature. The hydrostatic bulk modulus is a single crystal's, in the limit of zero pressure. The minimum conductivity is Cahill's estimate of what vibrations alone would carry in the same solid fully disordered, at high temperature, and isn't the crystal's.", "An elastically stable crystal can still have unstable vibrations.", "The remaining notes are on the crystal's structure and ground state.", "r²SCAN puts Cu's and Ag's filled d levels too high, so such a compound's gap is typically 0.6 to 1.1 eV too narrow, and can close."], "caution": "The crystal's structure or ground state is in some doubt; see the notes after the results.", "values": {"bulk_modulus_GPa": 71.1, "shear_modulus_GPa": 36.3, "young_modulus_GPa": 93.1, "poisson_ratio": 0.28, "elastically_stable": true, "elastic_constants_GPa": {"C11": 139, "C12": 47.1, "C13": 38.1, "C22": 151, "C23": 34.6, "C33": 123, "C44": 46.9, "C55": 24.1, "C66": 26.7, "C15": 10.6, "C25": 11.6, "C35": 0.0, "C46": 9.0}, "density_g_per_cm3": 4.4, "hydrostatic_bulk_modulus_GPa": 69.8, "bulk_modulus_bounds_GPa": [69.8, 72.5], "shear_modulus_bounds_GPa": [33.5, 39.1], "universal_anisotropy_index": 0.86, "bulk_over_shear_modulus": 1.96, "young_moduli_along_x_y_z_GPa": [115, 127, 108], "linear_compressibilities_along_x_y_z_per_TPa": [4.55, 4.25, 5.53], "longitudinal_sound_speed_km_per_s": 5.21, "transverse_sound_speed_km_per_s": 2.87, "mean_sound_speed_km_per_s": 3.2, "debye_temperature_K": 349, "minimum_lattice_thermal_conductivity_W_per_m_K": 0.82}, "structure": {"cell": {"a": 6.16, "b": 3.905, "c": 6.794, "beta": 90.45}, "sites": [["Y", "1a", 0, 0, 0], ["Y", "1f", 0, 0.5, 0.5], ["Cu", "2m", 0.3752, 0, 0.327], ["S", "2m", 0.2502, 0, 0.6645], ["S", "2n", 0.2521, 0.5, 0.1719]], "relaxed_in": "r²SCAN", "starting_structure": "a calculated one from the Alexandria database"}, "ground_state": {"method": "r²SCAN", "program": "dft", "energy_above_hull_meV_per_atom": 7, "magnetic_order": "none"}, "notes_on_the_results": {"notes": ["The remaining notes are on the crystal's structure and ground state.", "The crystal lies 7 meV per atom above another structure of this formula, one from the Materials Project in space group Pnma."]}, "run_times": {"this_property": ["r²SCAN relaxation in a fixed cell for the elastic constants, 9 runs (8 atoms, 120 k-points): from 5 s (3 steps) to 18 s (4 steps) on 16 vCPUs, summing to 88 s."]}}